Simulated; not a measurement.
{"formula": "TlGa2Cl8", "space_group": "C2/m", "property": "magnetic ground state among collinear orders", "method": {"name": "r²SCAN+rVV10", "program": "dft", "known_error": "On insulators without a U in our tests, it told rightly whether a magnet has a net moment or is an antiferromagnet in 124 of 135, missed measured ordered moments by 0.4 μB on average, and gave an order to 9 of 22 that really have none. Its competing phases and elements may have used any of our builds. Put on one zero, their energies agreed within 0.13 meV per atom in nine of ten, but about one magnetic run in fifty ended in another state."}, "notes": ["The moments are spins alone, and a site's is that within a sphere whose radius is about 0.4 of its atom's shortest bond.", "A label such as Cl1 counts that element's sites, in the structure's order.", "The values with spin–orbit coupling rest on a further run, with no atom moved and the spins started along c. All the others leave it out."], "caution": "Some of these results are doubtful; see the notes after them.", "structure": {"cell": {"a": 12.838, "b": 7.533, "c": 6.466, "beta": 100.88}, "sites": [["Tl", "2a", 0, 0, 0], ["Ga", "4i", 0.1971, 0, 0.6601], ["Cl", "4i", 0.1844, 0, 0.3135], ["Cl", "4i", 0.3638, 0, 0.784], ["Cl", "8j", 0.1087, 0.2281, 0.7534]], "relaxed_in": "r²SCAN+rVV10", "starting_structure": "a calculated one from the Alexandria database"}, "values": {"magnetic_order": "antiferromagnetic", "kind_of_order_is_decided_in_this_method": true, "net_moment_μB_per_formula_unit": 0.0, "site_moments_μB": {"Tl": [0.25, -0.25], "Cl1": [0.06, -0.06], "Cl3": [0.07, -0.07]}, "with_spin_orbit": {"sizes_of_spin_moments_μB": {"Tl": 0.25}}, "without_it_on_the_same_k_points": {"sizes_of_spin_moments_μB": {"Tl": 0.25}}, "list_of_orders": [{"order": "the ground state's order (spins opposed in all of the Tl–Tl pairs at 6.55 Å and all at 7.40 Å)", "energy_meV_per_magnetic_atom": -19.0}, {"order": "spins opposed in none of the Tl–Tl pairs at 6.55 Å and all at 7.40 Å", "energy_meV_per_magnetic_atom": -15.2}, {"order": "spins opposed in all of the Tl–Tl pairs at 6.55 Å and half at 7.40 Å", "energy_meV_per_magnetic_atom": -12.4}, {"order": "spins opposed in none of the Tl–Tl pairs at 6.55 Å and half at 7.40 Å", "energy_meV_per_magnetic_atom": -8.1}, {"order": "parallel spins", "energy_meV_per_magnetic_atom": 0}]}, "ground_state": {"method": "r²SCAN+rVV10", "program": "dft", "energy_above_hull_meV_per_atom": 53}, "notes_on_the_results": {"notes": ["By their coarse meshes of k-points, the list's energies can be several meV off.", "The crystal's relaxation moved far from the starting structure.", "Spins are opposed in all of the Tl–Tl pairs at 6.47 Å and in all at 7.44 Å. With its spins parallel, the net moment is 0.94 μB per formula unit, which counts the spin outside the spheres too.", "This is the lowest state found from 11 collinear starts. The list's distances and energies, per Tl, are from rougher runs with fewer k-points, on the structure relaxed from parallel spins. With the two compared states relaxed and with the full k-points, this state lies 20 meV per Tl below parallel spins. The list leaves out further states, from −3.9 up. In the list, the state at 0 is a metal.", "In r²SCAN+rVV10, a gap as narrow as this crystal's is often half the real one, or less.", "By the formula's charges, its Tl has a partly filled s shell, so in the real crystal those ions may split into two valences, and have no moments. In our tests the lowest forms of BaBiO₃, SrBiO₃ and BiO₂ had two Bi sites and no moments."]}}